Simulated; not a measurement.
{"formula": "NaTl2NbSe4", "space_group": "I-4", "property": "effective masses", "method": {"name": "r²SCAN+rVV10 without spin–orbit coupling or phonons, as the bare bands' conductivity masses, averaged over each edge's carriers at 300 K", "program": "The DFT code and BoltzTraP2 26.3.1", "known_error": "In our tests against HSE06 with spin–orbit coupling, r²SCAN's mean masses were 8% off for the electrons of 12 semiconductors and 13% off for the holes of nine, which were mostly too light."}, "notes": ["A carrier's mass is the harmonic mean over directions.", "The distance to the next band is the least at one k-point, among the states within 0.1 eV of the edge.", "Spin–orbit coupling on its heavy atoms can change the masses markedly.", "Coordinates of k are in the reciprocal axes of the conventional cell.", "The remaining notes are on the crystal's structure and ground state.", "The gap in r²SCAN+rVV10 is typically 20 to 30% too narrow, by our tests."], "caution": "The crystal's structure or ground state is in some doubt; see the notes after the results.", "values": {"electron_mass_mₑ": 2.1, "electron_masses_by_direction_mₑ": {"in the ab plane": 2.5, "along c": 1.5}, "electron_density_of_states_mass_mₑ": 7.9, "effective_density_of_conduction_states_at_300_K_per_cm3": 5.6e+20, "conduction_bottom_at": "zone-boundary point k = (0.5, 0, 0.5)", "distance_to_the_next_conduction_band_eV": 0.2, "hole_mass_mₑ": 2.9, "hole_masses_by_direction_mₑ": {"in the ab plane": 2.6, "along c": 4.1}, "hole_density_of_states_mass_mₑ": 4.2, "effective_density_of_valence_states_at_300_K_per_cm3": 2.2e+20, "valence_top_at": "zone-boundary point k = (0.5, 0.5, 0)", "distance_to_the_next_valence_band_eV": 0.31}, "structure": {"cell": {"a": 7.933, "c": 8.026}, "sites": [["Na", "2a", 0, 0, 0], ["Tl", "2b", 0, 0, 0.5], ["Tl", "2c", 0, 0.5, 0.25], ["Nb", "2d", 0, 0.5, 0.75], ["Se", "8g", 0.1611, 0.3113, 0.922]], "relaxed_in": "r²SCAN+rVV10", "starting_structure": "a calculated one from the Alexandria database"}, "ground_state": {"method": "r²SCAN+rVV10", "program": "dft", "energy_above_hull_meV_per_atom": 77, "magnetic_order": "none"}, "notes_on_the_results": {"notes": ["The remaining notes are on the crystal's structure and ground state.", "The crystal's relaxation moved far from the starting structure."]}, "run_times": {"this_property": ["r²SCAN+rVV10 single point with band energies (8 atoms, 32 k-points, bands at 36 k-points): 16 s on 4 vCPUs (Intel Xeon).", "r²SCAN+rVV10 single point with band energies, 4 runs (8 atoms, 32 k-points): from 24 s (bands at 320 k-points) to 39 s (bands at 243 k-points) on 16 vCPUs, summing to 2.1 min.", "BoltzTraP2, band interpolation and Boltzmann transport (8 atoms, 7 bands, 505 irreducible k-points): 9 s on 4 vCPUs (AMD EPYC).", "Together these used 35 vCPU-minutes."]}}